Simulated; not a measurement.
{"molecule": "Ge(NMe2)4", "what": "How tetrakis(dimethylamino)germane ionises, takes up an electron and breaks into ions, in the gas", "formula": "C8H24GeN4", "ligands": {"NMe2": "dimethylamido"}, "about": "Each species is calculated as one molecule in vacuum, in its lowest form found. Molecules are chosen to fill series, and some have never been made.", "series": ["The ions of M(NMe2)4, in the gas", "The ions of GeX4, in the gas", "The ions of GeH₄₋ₙ(NMe2)ₙ, in the gas", "The ions of GeMe₄₋ₙ(NMe2)ₙ, in the gas", "The ions of GeCl₄₋ₙ(NMe2)ₙ, in the gas", "The ions of Ge(NMe2)ₙ, in the gas", "Ions by the loss of NMe2 from M(NMe2)4, in the gas", "Ions by the loss of X from GeX4, in the gas", "Ions by the loss of NMe2 from GeH₄₋ₙ(NMe2)ₙ, in the gas", "Ions by the loss of NMe2 from GeCl₄₋ₙ(NMe2)ₙ, in the gas", "Ions by the loss of NMe2 from Ge(NMe2)ₙ, in the gas"], "method": {"program": "PySCF 2.15.1, with density fitting. Our own code converges most of its orbitals, by direct minimisation, moves the atoms, and does some of its sums in a faster order.", "structures": "Relaxed in ωB97X-D3(BJ) and def2-TZVP (def2-SVP on C and H past 12 atoms), with core potentials beyond Kr, and with diffuse s and p functions for an anion. Differences of its forces gave the harmonic vibrations. Hirshfeld's charges and spins rest on spherical, spin-restricted Hartree–Fock atoms in their ground configurations, with fractional fillings.", "search": "A neutral's shapes, conformers and spins were searched with the learned potential OrbMol-v2, and then with DFT. Each ion was relaxed in its likely spins, first in def2-SVP, from the neutral's structure, from forms that the potential proposed and, with up to 8 atoms, from stretched and bent ones. NMe2⁺ also started with a hydrogen moved on to the radical's N, O or S. An ion is given in the lowest form that any start reached, even if its bonds changed. Other isomers weren't searched for, and may lie lower.", "energies": "Differences of single points on those structures, with all electrons and scalar relativity (X2C), in x2c-TZVPPall with diffuse s, p and d functions (on H, x2c-TZVPall with a diffuse s). Each electronic state is the lowest found in ωB97X-D3(BJ), and the other methods start from it. Open shells are unrestricted, and so is a singlet where that was found to lower it. The main method is ωB97M-V, whose VV10 term is added after convergence, and B2GP-PLYP is a double hybrid. Each species has the spin that is lowest in ωB97M-V, unless all three other functionals put another lower. PBE0, and r²SCAN more so, tend to spread a hole or an extra electron too widely, which makes such ions too stable. An anion counts only if it holds its electron, in ωB97M-V and at its own structure, since the energy of one that doesn't depends on the basis.", "shared_terms": "Every method's value includes the same spin–orbit shift, from two-component X2C with Boettger's screening, in a split-valence basis, with 30% exact and 70% non-collinear Slater exchange, whose spin part is scaled where a transition metal's spin would otherwise change. In tests that scaling itself lowered a state by up to 0.14 eV (2% of an ionisation energy), and which states had it isn't recorded. The shift can also miss much of a degenerate level's lowering, which matters most in small radicals of heavy metals. Adiabatic values and thresholds are for 0 K, with the same unscaled zero-point energies. Vertical ones have none. An affinity is positive where the anion lies below the neutral.", "neutrals_whose_search_was_refined_in_PBE0-D3(BJ)_in_dft": ["Ge(NMe2)4", "Ge(NMe2)3", "NMe2"]}, "checks_against_measurements": ["On 58 measured vertical ionisation energies of main-group molecules (all closed-shell, and mostly halides, hydrides and organics), ωB97M-V is off by a mean of 0.14 eV (1.3%), which passes the limit of 3% that was set beforehand, as do its trends. It had no case like this one, so this counts as unchecked.", "On 34 measured adiabatic ionisation energies of main-group molecules (mostly small hydrides, halides and alkyls, and none of Ga, In, Sn or Zn), ωB97M-V is off by a mean of 0.16 eV (1.6%), which passes the limit of 3% that was set beforehand, as do its trends. It had no case like this one, so this counts as unchecked.", "On 16 measured thresholds of dissociative ionisation (of halomethanes, three hydrides and three carbonyls), ωB97M-V is off by a mean of 0.25 eV (2.1%), which passes the limit of 3% that was set beforehand, as do its trends. It had no case like this one, so this counts as unchecked.", "Vertical affinities and the other thresholds have no check of their own."], "check_of_the_search": "120 of these molecules, of up to 25 atoms, were drawn at random and calculated again from other starts, with twice the search. Of 63 main-group ones, 59 kept their ionisation energies and adiabatic affinity within 0.05 eV (about 0.5% of an ionisation energy), and in 1 a value changed by over 0.2 eV or only one search found the ion. Of 57 with a transition metal, 54 kept their ionisation energies and adiabatic affinity within 0.05 eV (about 0.5% of an ionisation energy), and in none a value changed by over 0.2 eV or only one search found the ion.", "check_in_a_second_code": "Psi4 1.11 repeated ωB97M-V's single points for 56 small molecules drawn at random, from its own first guess and with no search for the electronic state. Of 99 adiabatic ionisation energies and affinities, 88 agree within 0.02 eV (about 0.2% of an ionisation energy, or 1% of an affinity), and 9 differ by over 0.1 eV. In 8 of those Psi4's total energies are the higher, as they would be if it stopped in a higher state. The median difference is 0.3 meV. ", "ionisation": {"vertical_ionisation_energy": {"eV": {"ωB97M-V": 7.67, "PBE0-D3(BJ)": 7.26, "r²SCAN-D4": 6.79, "B2GP-PLYP-D3(BJ)": 7.46}, "agreement": "They agree on its sign, and span 0.88 eV (11% of ωB97M-V's).", "of_which_eV": {"spin–orbit": 0.0}}, "adiabatic_ionisation_energy": {"eV": {"ωB97M-V": 7.22, "PBE0-D3(BJ)": 6.93, "r²SCAN-D4": 6.73, "B2GP-PLYP-D3(BJ)": 7.17}, "agreement": "They agree on its sign, and span 0.49 eV (7% of ωB97M-V's).", "of_which_eV": {"zero-point": -0.02, "spin–orbit": 0.0}}, "the_ion's_relaxation_from_the_neutral's_structure_in_ωB97M-V_eV": -0.44, "the_orbital_that_is_emptied_in_ωB97M-V": {"percent_on": {"N 2p": 78, "H 1s": 18}, "rms_radius_Å": 2.2, "without_that_electron_it_is_a": "doublet"}}, "attachment": {"notes": ["At the neutral's structure, Ge(NMe2)4⁻ isn't bound in these calculations, so no vertical affinity is given.", "No form of Ge(NMe2)4⁻ was found that holds its electron and lies less than 1 eV above Ge(NMe2)4, in ωB97X-D3(BJ) and without zero-point energy."]}, "breaking": {"a_threshold_is": "The least energy that an electron has to bring, for two parts at rest in their lowest forms. An ion can appear later than that, since no barrier or rate of breaking is calculated, and attachment happens only at the molecule's resonances, which aren't calculated either. A negative threshold means that the step gives out energy. To break a bond into neutrals or an ion pair, an electron usually has to excite the molecule first, which can take several eV more than the energy given. Only the breaks that are listed were calculated, and another, such as one within a ligand or the loss of H2 or HX, may need less.", "breaks": [{"parts": [{"species": "Ge(NMe2)3", "name": "tris(dimethylamido)germanium", "spins": {"Ge(NMe2)3": "doublet", "Ge(NMe2)3⁺": "singlet", "Ge(NMe2)3⁻": "singlet"}, "in_ωB97M-V_eV": {"adiabatic ionisation energy": 5.6, "adiabatic electron affinity": 1.87}}, {"species": "NMe2", "name": "dimethylaminyl radical", "spins": {"NMe2": "doublet", "NMe2⁺": "singlet", "NMe2⁻": "singlet"}, "in_ωB97M-V_eV": {"adiabatic ionisation energy, to NMe2⁺ (rearranged)": 5.76, "adiabatic electron affinity": 0.47}, "notes": ["NMe2⁺ has 1 stretched or broken C–H bond (1.97 Å) and 1 new N–H contact at a bonding distance (1.02 Å).", "In the search's def2-SVP, the lowest form with the neutral's bonds is a triplet 3.2 eV higher, which may not be a minimum."]}], "thresholds": [{"bond dissociation energy at 0 K": "Ge(NMe2)4 → Ge(NMe2)3 + NMe2", "eV": {"ωB97M-V": 3.13, "PBE0-D3(BJ)": 2.9, "r²SCAN-D4": 2.66, "B2GP-PLYP-D3(BJ)": 3.16}, "agreement": "They agree on its sign, and span 0.50 eV (16% of ωB97M-V's).", "of_which_eV": {"zero-point": -0.18, "spin–orbit": 0.0}}, {"dissociative ionisation": "e⁻ + Ge(NMe2)4 → Ge(NMe2)3⁺ + NMe2 + 2 e⁻", "eV": {"ωB97M-V": 8.73, "PBE0-D3(BJ)": 8.55, "r²SCAN-D4": 8.43, "B2GP-PLYP-D3(BJ)": 8.67}, "agreement": "They agree on its sign, and span 0.30 eV (3% of ωB97M-V's).", "of_which_eV": {"zero-point": -0.08, "spin–orbit": 0.0}, "dissociation_energy_of_Ge(NMe2)4⁺_into_these_in_ωB97M-V_eV": 1.52}, {"dissociative ionisation": "e⁻ + Ge(NMe2)4 → Ge(NMe2)3 + NMe2⁺ (rearranged) + 2 e⁻", "eV": {"ωB97M-V": 8.89, "PBE0-D3(BJ)": 8.79, "r²SCAN-D4": 8.65, "B2GP-PLYP-D3(BJ)": 8.89}, "agreement": "They agree on its sign, and span 0.24 eV (3% of ωB97M-V's).", "of_which_eV": {"zero-point": -0.03, "spin–orbit": 0.0}, "dissociation_energy_of_Ge(NMe2)4⁺_into_these_in_ωB97M-V_eV": 1.67}, {"dissociative attachment": "e⁻ + Ge(NMe2)4 → Ge(NMe2)3⁻ + NMe2", "eV": {"ωB97M-V": 1.26, "PBE0-D3(BJ)": 1.21, "r²SCAN-D4": 0.98, "B2GP-PLYP-D3(BJ)": 1.4}, "agreement": "They agree on its sign, and span 0.42 eV (33% of ωB97M-V's).", "of_which_eV": {"zero-point": -0.27, "spin–orbit": 0.0}}, {"dissociative attachment": "e⁻ + Ge(NMe2)4 → Ge(NMe2)3 + NMe2⁻", "eV": {"ωB97M-V": 2.67, "PBE0-D3(BJ)": 2.5, "r²SCAN-D4": 2.26, "B2GP-PLYP-D3(BJ)": 2.69}, "agreement": "They agree on its sign, and span 0.43 eV (16% of ωB97M-V's).", "of_which_eV": {"zero-point": -0.25, "spin–orbit": 0.0}}, {"ion pair": "e⁻ + Ge(NMe2)4 → Ge(NMe2)3⁻ + NMe2⁺ (rearranged) + e⁻", "eV": {"ωB97M-V": 7.02, "PBE0-D3(BJ)": 7.1, "r²SCAN-D4": 6.97, "B2GP-PLYP-D3(BJ)": 7.13}, "agreement": "They agree on its sign, and span 0.16 eV (2% of ωB97M-V's).", "of_which_eV": {"zero-point": -0.12, "spin–orbit": 0.0}}]}], "notes": ["In ωB97M-V the lowest dissociative ionisation here is e⁻ + Ge(NMe2)4 → Ge(NMe2)3⁺ + NMe2 + 2 e⁻, at 8.73 eV. It's the lowest in the other methods too.", "In ωB97M-V the lowest dissociative attachment here is e⁻ + Ge(NMe2)4 → Ge(NMe2)3⁻ + NMe2, at 1.26 eV. It's the lowest in the other methods too."]}, "structures": [{"species": "Ge(NMe2)4", "spin": "singlet", "in_ωB97X-D3(BJ)": {"parts": [{"part": "Ge", "count": 1, "Hirshfeld_charge_e": 0.54}, {"part": "NMe2", "count": 4, "distances_Å": {"Ge–N": 1.833}, "Hirshfeld_charge_e": -0.13}], "angles_degrees": {"N–Ge–N": [106, 117]}, "zero_point_energy_eV": 9.029, "atoms_Å": "Ge 0.000 0.000 0.000; C 0.228 2.281 1.632; N 0.801 0.982 1.324; C 2.253 0.993 1.363; H 0.610 3.083 0.968; H 0.467 2.572 2.671; H -0.866 2.253 1.528; H 2.654 0.014 1.062; H 2.611 1.209 2.387; H 2.692 1.759 0.691; C 0.488 -2.567 -1.045; N 0.824 -1.637 0.019; C 0.971 -2.296 1.305; H 0.320 -2.028 -1.989; H -0.427 -3.155 -0.825; H 1.312 -3.287 -1.204; H 1.824 -2.999 1.284; H 1.159 -1.556 2.097; H 0.071 -2.877 1.592; C -0.538 1.852 -2.050; N 0.172 0.630 -1.712; C 1.491 0.570 -2.318; H -0.739 1.894 -3.136; H -1.502 1.895 -1.523; H 0.033 2.765 -1.784; H 1.409 0.538 -3.420; H 2.024 -0.334 -1.990; H 2.120 1.447 -2.058; C -2.202 -0.279 1.730; N -1.795 0.023 0.369; C -2.689 -0.555 -0.619; H -1.470 0.117 2.448; H -2.301 -1.369 1.914; H -3.183 0.182 1.952; H -2.315 -0.363 -1.636; H -3.698 -0.111 -0.536; H -2.800 -1.653 -0.502"}}, {"species": "Ge(NMe2)4⁺", "spin": "doublet", "⟨S²⟩_in_ωB97M-V": 0.76, "starts_relaxed": {"by the learned potential": 34, "by DFT": 3}, "in_ωB97X-D3(BJ)": {"parts": [{"part": "Ge", "count": 1, "Hirshfeld_charge_e": 0.57, "Hirshfeld_spin": 0.01}, {"part": "NMe2", "count": 2, "distances_Å": {"Ge–N": 1.803}, "Hirshfeld_charge_e": -0.01, "Hirshfeld_spin": 0.0}, {"part": "NMe2", "count": 1, "distances_Å": {"Ge–N": 1.797}, "Hirshfeld_charge_e": 0.04, "Hirshfeld_spin": 0.16}, {"part": "NMe2", "count": 1, "distances_Å": {"Ge–N": 1.95}, "Hirshfeld_charge_e": 0.4, "Hirshfeld_spin": 0.83}], "angles_degrees": {"N–Ge–N": [98, 103, 112, 125]}, "zero_point_energy_eV": 9.014, "atoms_Å": "Ge 0.000 0.000 0.000; C 0.007 2.274 1.622; N 0.603 0.958 1.403; C 2.040 0.929 1.677; H 0.472 3.062 1.002; H 0.121 2.564 2.679; H -1.072 2.258 1.397; H 2.460 -0.061 1.449; H 2.220 1.135 2.745; H 2.595 1.682 1.087; C 0.232 -2.647 -0.995; N 0.493 -1.725 0.101; C 0.725 -2.366 1.388; H -0.003 -2.099 -1.917; H -0.615 -3.319 -0.761; H 1.117 -3.278 -1.182; H 1.641 -2.980 1.349; H 0.846 -1.616 2.181; H -0.114 -3.032 1.661; C -0.730 1.855 -1.955; N -0.039 0.593 -1.702; C 1.177 0.437 -2.502; H -1.052 1.898 -3.008; H -1.632 1.941 -1.328; H -0.093 2.737 -1.758; H 0.914 0.393 -3.572; H 1.696 -0.498 -2.244; H 1.884 1.274 -2.359; C -2.306 -0.409 1.786; N -1.892 -0.219 0.417; C -2.801 -0.686 -0.602; H -1.533 -0.041 2.471; H -2.497 -1.481 1.976; H -3.256 0.128 1.956; H -2.379 -0.510 -1.598; H -3.766 -0.160 -0.496; H -2.999 -1.765 -0.462"}}], "run_times": ["ωB97X-D3(BJ) relaxations of a neutral species, with its vibrations, and its single points in four functionals and with spin–orbit coupling, and its ions at that structure, its Hartree–Fock orbitals and its dipole in small fields, in PySCF, 2 runs (28 to 37 atoms): 2,185 to 4,678 s each on 16 vCPUs (AMD EPYC).", "search over the ions' shapes, conformers and spins, with the learned potential OrbMol-v2, 3 runs (9 to 37 atoms): 78 to 538 s each on 4 vCPUs (AMD EPYC).", "ωB97X-D3(BJ) relaxations of a cation, with its vibrations, and its single points in four functionals and with spin–orbit coupling, in PySCF, 2 runs (28 to 37 atoms): 2,119 to 10,896 s each on 16 vCPUs (AMD EPYC).", "ωB97X-D3(BJ) relaxations of an anion, in PySCF (37 atoms): 1,320 s on 16 vCPUs (Intel Xeon).", "ωB97X-D3(BJ) relaxations of an anion, with its vibrations, and its single points in four functionals and with spin–orbit coupling, in PySCF (28 atoms): 2,151 s on 16 vCPUs (AMD EPYC).", "ωB97X-D3(BJ) relaxations of a neutral species, with its vibrations, and its single points in four functionals and with spin–orbit coupling, and its ions at that structure, its Hartree–Fock orbitals and its dipole in small fields, in PySCF (9 atoms): 333 s on 4 vCPUs (AMD EPYC).", "ωB97X-D3(BJ) relaxations of a cation, with its vibrations, and its single points in four functionals and with spin–orbit coupling, in PySCF (9 atoms): 185 s on 4 vCPUs (Intel Xeon).", "ωB97X-D3(BJ) relaxations of an anion, with its vibrations, and its single points in four functionals and with spin–orbit coupling, in PySCF (9 atoms): 236 s on 4 vCPUs (AMD EPYC)."]}